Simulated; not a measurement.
{"formula": "Cs2CrO4", "space_group": "Pnma", "property": "lattice thermal conductivity", "of": {"temperature_K": 300}, "method": {"name": "the phonons' Boltzmann equation with three-phonon, four-phonon and isotope scattering, and wave-like tunnelling between branches, on forces from r²SCAN", "program": "The DFT code, phono3py 4.13 and FourPhonon 1.3, with our own scripts for the force constants", "known_error": "In our tests near 300 K, some in PBEsol, crystals that were too anharmonic for this method or had imaginary modes came out at 0.3 to 4 times the measured value."}, "notes": ["An element's sites are numbered in the order in which the structure lists them.", "Wavevectors q are in the reciprocal axes of the conventional cell.", "The remaining notes are on the crystal's structure and ground state.", "In a chromate or an alkali metal's vanadate, the gap in r²SCAN can be too wide, as four were by 15 to 23% in our tests."], "caution": "Some of these results are doubtful; see the notes after them.", "values": {"conductivity_W_per_m_K": null}, "structure": {"cell": {"a": 8.452, "b": 6.295, "c": 11.216}, "sites": [["Cs", "4c", 0.0153, 0.25, 0.1949], ["Cs", "4c", 0.3315, 0.25, 0.9101], ["Cr", "4c", 0.2647, 0.25, 0.5799], ["O", "4c", 0.208, 0.25, 0.4393], ["O", "4c", 0.4583, 0.25, 0.5876], ["O", "8d", 0.1948, 0.0361, 0.6455]], "relaxed_in": "r²SCAN", "starting_structure": "a measured one from the Crystallography Open Database"}, "ground_state": {"method": "r²SCAN", "program": "dft", "energy_above_hull_meV_per_atom": 0, "magnetic_order": "none"}, "notes_on_the_results": {"notes": ["The conductivity isn't settled, since the calculation gives its phonons a mean width of 18.5% of their frequencies, counting none as over 100%, which is too wide for the method, whose limit is 8%. That width may be the method's error, since the crystal has stiff bonds, with phonons up to 959 cm⁻¹, and where such bonds swing, as in a molecular ion, this method can overstate four-phonon scattering. Without four-phonon scattering, whose calculated rates are unsure once they are so high, the mean width would be 4.2%. The fitted force constants give no imaginary phonon.", "The solution itself came to 0.49 W/(m K), as a mean over directions. That and the figures below may be far off, and count as no values. In our tests, crystals that were too anharmonic mostly came out at 0.4 to 0.9 times their measured conductivities, but CuI at 4 times. The force constants were fitted to the forces in 50 randomly displaced supercells, with Born charges found by perturbation theory with r²SCAN.", "By direction, the solution came to 0.51 W/(m K) along a, 0.50 along b and 0.45 along c.", "The heat capacity is 1.54 MJ/(m³ K). In displacements as large as classical thermal motion's, the cubic forces are 17% of the harmonic ones. The strongest bonds set that figure, which says little of a loosely held atom. Over all the modes, most of which carry little heat, the phonons' widths are on average 18.5% of their frequencies, and would be 4.2% without four-phonon scattering. Four-phonon collisions make 29% of the scattering of those that carry the heat.", "Half of the heat is carried by phonons below 26 cm⁻¹, and nine tenths below 63, in a spectrum that reaches 959 and whose widest gap runs from 407 to 897. Half is carried by free paths of over 7.0 nm, in modes that hold 0.69% of the heat capacity. Half is carried by phonons that are faster than 1.6 km/s, and half by those that live longer than 4.4 ps. These medians follow whichever modes still carry the heat, so more scattering can raise them.", "By frequency, 32% of the heat is carried below 20 cm⁻¹, and from there, in steps of 10 cm⁻¹, the shares are 27, 20, 6, 3, 4 and 2%, with 5% above 80. By branch, counted from the lowest at each wavevector, the first 6 carry 24, 29, 20, 6, 4 and 1%, and the other 78 together 17%.", "These are the 8 modes with the largest shares of the heat on this mesh of 175 wavevectors, each with its number of equivalent wavevectors, its frequency, speed and lifetime, and their joint share: branch 3 at q = (0, 0, 1/5), ×2, 18 cm⁻¹, 2.9 km/s, 15 ps, 5.4%; branch 3 at q = (1/5, 0, 0), ×2, 25 cm⁻¹, 3.0 km/s, 7.4 ps, 4.2%; branch 2 at q = (1/5, 0, 0), ×2, 14 cm⁻¹, 1.7 km/s, 17 ps, 3.2%; branch 3 at q = (1/5, 0, 1/5), ×4, 30 cm⁻¹, 2.7 km/s, 4.5 ps, 3.2%; branch 1 at q = (1/5, 0, 0), ×2, 13 cm⁻¹, 1.6 km/s, 19 ps, 3.1%; branch 2 at q = (0, 1/7, 1/5), ×4, 16 cm⁻¹, 1.6 km/s, 10 ps, 2.6%; branch 2 at q = (0, 0, 1/5), ×2, 10 cm⁻¹, 1.7 km/s, 21 ps, 2.6%; branch 1 at q = (1/5, 1/7, 1/5), ×8, 21 cm⁻¹, 1.6 km/s, 5.7 ps, 2.5%. The modes nearest Γ also stand for the longer waves that the mesh misses, so their shares, and those of the lowest frequencies, depend on the mesh. The four-phonon rates are sampled at random, so the lifetime and share of a mode that is scattered mostly that way can be far off.", "It would be 33% higher without four-phonon scattering, the same with one isotope of each element, and the same by relaxation times. Tunnelling between modes gives 47% of it, or 0.23 W/(m K), which is left out of the shares of the heat above. Our own correction for the longest sound waves, which phono3py's mesh samples poorly, gives 10% of the conductivity. In grains of 100 nm, whose walls scatter every phonon, it is 0.46 W/(m K), or 94% as much. That includes 0.23 W/(m K) of tunnelling, which was calculated again with the walls' scattering added to the modes' widths. Of the heat in those grains, tunnelling aside, half is carried below 28 cm⁻¹ and nine tenths below 68, and the lowest three branches carry 70%. With tunnelling, the conductivity within such a grain is 0.48 W/(m K) along a, 0.48 along b and 0.42 along c. Tunnelling isn't calculated again for the mean values without four-phonon scattering and with one isotope of each element, but is held at 0.23 W/(m K).", "By the fitted force constants, the lowest optical mode at Γ is 31 cm⁻¹, with 73% of its kinetic energy on Cs (42% on Cs2 and 31% on Cs1) and 20% on O (14% on O3); and the lowest mode of the waves that double the cell, at q = (0, 0, 1/2), is 23 cm⁻¹, moving the atoms mostly along b, with 70% of its kinetic energy on Cs (36% on Cs2 and 34% on Cs1), 17% on O and 13% on Cr. Under 40 cm⁻¹ the fit can be off by tens of cm⁻¹, and can hide a weak instability. A mode can be low because its atoms are heavy, so these shares needn't show which atom is held most loosely.", "At 300 K its phonons are strongly damped. Heat then also shifts their frequencies, which is left out, and can change the value by a third or more. The widths and the four-phonon share may be too high, and the conductivity too low, since the crystal has stiff bonds, with phonons up to 959 cm⁻¹, and where such bonds swing, as in a molecular ion, this method can overstate four-phonon scattering.", "A separate calculation of its harmonic spectrum, by frozen waves, found no imaginary mode at its own wavevectors."]}, "run_times": {"this_property": ["Drawing of randomly displaced supercells: 3 s on 4 vCPUs (AMD EPYC).", "r²SCAN single point, 54 runs: from 9 s (84 atoms, 2 k-points) to 43 s (140 atoms, 4 k-points) on 16 vCPUs, summing to 18 min.", "r²SCAN DFPT permittivity and Born charges with their ground state (28 atoms, 16 k-points, further k-points of its own for the field's response): 4 s on one H100 GPU.", "phono3py and FourPhonon, phonon Boltzmann transport with three-phonon scattering and randomly sampled four-phonon processes, after a fit of force constants to given forces (28 atoms, 175 three-phonon q-points): 8.6 min on 16 vCPUs (AMD EPYC).", "Together these used 7.2 vCPU-hours and 4 s of an H100."]}}